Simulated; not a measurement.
{"formula": "Ta2O3(SO3)2", "space_group": "P2_1/c", "property": "electric field gradients and quadrupole couplings", "method": {"name": "r²SCAN", "program": "dft", "known_error": "In our tests on 74 crystals, 83 quadrupole couplings of various elements lay typically 10% from the measured ones, and within 25% four times in five, though small ones can be far off."}, "notes": ["The gradients are for atoms at rest. Vzz is the tensor's principal value of largest size. A coupling is the size of eQVzz/h, for the isotope's tabulated quadrupole moment Q (Stone, IAEA, INDC(NDS)-0833, 2021). A site's number counts its element's sites in the structure's order.", "Spin–orbit coupling is left out, which can move the gradients at and beside Ta. In our tests it moved some heavy elements' by next to nothing, and Bi's in Bi₂Se₃ by over half.", "The remaining notes are on the crystal's structure and ground state.", "The gap in r²SCAN is typically 20 to 30% too narrow, by our tests."], "caution": "Some of these results are doubtful; see the notes after them.", "structure": {"cell": {"a": 7.218, "b": 7.39, "c": 14.059, "beta": 103.8}, "sites": [["Ta", "4e", 0.0543, 0.2046, 0.9309], ["Ta", "4e", 0.3756, 0.0014, 0.6045], ["S", "4e", 0.1539, 0.6027, 0.81], ["S", "4e", 0.4351, 0.0714, 0.8416], ["O", "2a", 0, 0, 0], ["O", "2d", 0.5, 0, 0.5], ["O", "4e", 0.0862, 0.5875, 0.6979], ["O", "4e", 0.1258, 0.0901, 0.3449], ["O", "4e", 0.1626, 0.6594, 0.06], ["O", "4e", 0.2235, 0.1988, 0.5451], ["O", "4e", 0.2887, 0.065, 0.9035], ["O", "4e", 0.3106, 0.0436, 0.7352], ["O", "4e", 0.3711, 0.6242, 0.8225], ["O", "4e", 0.4862, 0.2288, 0.3389]], "relaxed_in": "r²SCAN", "starting_structure": "a guess, made by putting other elements into another crystal's structure, and relaxing or resizing it with learned potentials"}, "values": {"sites": {"Ta1": {"Vzz_1e21_V_per_m2": -6.24, "asymmetry": 0.95, "isotope": "181Ta", "quadrupole_coupling_size_MHz": 478, "highest_NQR_line_MHz": 92.4}, "Ta2": {"Vzz_1e21_V_per_m2": 18.5, "asymmetry": 0.17, "isotope": "181Ta", "quadrupole_coupling_size_MHz": 1417, "highest_NQR_line_MHz": 303}, "S1": {"Vzz_1e21_V_per_m2": -21.6, "asymmetry": 0.06, "isotope": "33S", "quadrupole_coupling_size_MHz": 36.2, "highest_NQR_line_MHz": 18.1}, "S2": {"Vzz_1e21_V_per_m2": -22.3, "asymmetry": 0.01, "isotope": "33S", "quadrupole_coupling_size_MHz": 37.5, "highest_NQR_line_MHz": 18.7}, "O1": {"Vzz_1e21_V_per_m2": 2.15, "asymmetry": 0.38, "Vzz_axis": "towards a neighbouring Ta", "isotope": "17O", "quadrupole_coupling_size_MHz": 1.33, "highest_NQR_line_MHz": 0.389}, "O2": {"Vzz_1e21_V_per_m2": 3.15, "asymmetry": 0.6, "Vzz_axis": "at 14° to its shortest bond (to Ta)", "isotope": "17O", "quadrupole_coupling_size_MHz": 1.95, "highest_NQR_line_MHz": 0.551}, "O3": {"Vzz_1e21_V_per_m2": 13.5, "asymmetry": 0.08, "Vzz_axis": "towards a neighbouring S", "isotope": "17O", "quadrupole_coupling_size_MHz": 8.36, "highest_NQR_line_MHz": 2.51}, "O4": {"Vzz_1e21_V_per_m2": 14.2, "asymmetry": 0.13, "Vzz_axis": "towards a neighbouring S", "isotope": "17O", "quadrupole_coupling_size_MHz": 8.77, "highest_NQR_line_MHz": 2.62}, "O5": {"Vzz_1e21_V_per_m2": 2.51, "asymmetry": 0.98, "isotope": "17O", "quadrupole_coupling_size_MHz": 1.55, "highest_NQR_line_MHz": 0.412}, "O6": {"Vzz_1e21_V_per_m2": 1.75, "asymmetry": 0.71, "Vzz_axis": "towards a neighbouring Ta", "isotope": "17O", "quadrupole_coupling_size_MHz": 1.08, "highest_NQR_line_MHz": 0.301}, "O7": {"Vzz_1e21_V_per_m2": 13.4, "asymmetry": 0.06, "Vzz_axis": "towards a neighbouring S", "isotope": "17O", "quadrupole_coupling_size_MHz": 8.29, "highest_NQR_line_MHz": 2.49}, "O8": {"Vzz_1e21_V_per_m2": 12.9, "asymmetry": 0.2, "Vzz_axis": "towards a neighbouring S", "isotope": "17O", "quadrupole_coupling_size_MHz": 8.01, "highest_NQR_line_MHz": 2.39}, "O9": {"Vzz_1e21_V_per_m2": 13.9, "asymmetry": 0.22, "Vzz_axis": "towards a neighbouring S", "isotope": "17O", "quadrupole_coupling_size_MHz": 8.62, "highest_NQR_line_MHz": 2.56}, "O10": {"Vzz_1e21_V_per_m2": 13.6, "asymmetry": 0.21, "Vzz_axis": "towards a neighbouring S", "isotope": "17O", "quadrupole_coupling_size_MHz": 8.44, "highest_NQR_line_MHz": 2.51}}}, "ground_state": {"method": "r²SCAN", "program": "dft", "energy_above_hull_meV_per_atom": 0, "magnetic_order": "none"}, "notes_on_the_results": {"notes": ["By Löwdin's projections, O10's p orbital along the axis of Vzz holds 1.43 electrons, and the two across it 1.78 each on average; O4's p orbital along the axis of Vzz holds 1.43 electrons, and the two across it 1.79 each on average; O9's p orbital along the axis of Vzz holds 1.42 electrons, and the two across it 1.78 each on average. These counts move charge from anions to cations, so they compare only between sites with like neighbours, and to about 0.03 electron. In our tests such counts followed large changes of a gradient, but not always those of about 10%.", "Where the asymmetry is near 1, Vzz's sign and axis say little."]}, "run_times": {"this_property": ["r²SCAN single point with electric field gradients (52 atoms, 60 k-points): 25 s on 16 vCPUs (AMD EPYC).", "r²SCAN single point (52 atoms, 60 k-points): 35 s on 16 vCPUs (AMD EPYC).", "Together these used 16 vCPU-minutes."]}}